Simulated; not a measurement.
{"formula": "LaRhSi", "space_group": "P2_13", "property": "shifts of the vibrations at Γ with pressure", "method": {"name": "harmonic modes at Γ, from force constants by perturbation theory in r²SCAN, in cells with 2% less and more volume, with the shape and atoms relaxed", "program": "The DFT code, with our own scripts for the modes and their slopes", "known_error": "In our only test on a metal, Sb, the slope was nearly twice the measured one, while in 14 insulators without moments, half of 62 measured slopes, all under 10 cm⁻¹ per GPa, were met within 0.4."}, "notes": ["A Grüneisen parameter is −d ln ν/d ln V, and a slope is that times the frequency over the bulk modulus, both at zero pressure and 0 K.", "In our tests, two codes' Grüneisen parameters differed by up to 0.15 for lines above 170 cm⁻¹, and mostly by up to 0.4 for those from 90 to 150, and none under 90 was compared. For a line near 90 cm⁻¹ that pressure softens fast, they were −5.9 and −4.4.", "In our tests on 20 non-magnetic metals in r²SCAN, 1.5 times the k-points along each axis changed the highest line's Grüneisen parameter by 3% or less in 18, and by 10 and 14% in the other two.", "The k-points can move a metal's low modes far: in our tests a denser mesh raised one by half in one metal, and made a large imaginary one real in another."], "caution": "Some of these results are doubtful; see the notes after them.", "structure": {"cell": {"a": 6.392}, "sites": [["La", "4a", 0.1119, 0.1119, 0.1119], ["Rh", "4a", 0.8282, 0.8282, 0.8282], ["Si", "4a", 0.4094, 0.4094, 0.4094]], "relaxed_in": "r²SCAN", "starting_structure": "a calculated one from the Materials Project"}, "values": {"highest_mode_slope_cm-1_per_GPa": 5.2, "highest_mode_gruneisen_parameter": 1.43, "least_gruneisen_parameter_of_modes_from_50_cm-1": -0.2, "modes": [{"frequency_cm-1": 59, "symmetry": "E", "allowed_in": "Raman", "gruneisen_parameter": -0.2, "slope_cm-1_per_GPa": -0.1, "kinetic_energy_and_motion": "Rh 46%, La 41%"}, {"frequency_cm-1": 64, "symmetry": "A", "allowed_in": "Raman", "gruneisen_parameter": 3.2, "slope_cm-1_per_GPa": 1.9, "kinetic_energy_and_motion": "La 95%"}, {"frequency_cm-1": 86, "symmetry": "T", "allowed_in": "Raman and infrared", "gruneisen_parameter": 2.4, "slope_cm-1_per_GPa": 1.9, "kinetic_energy_and_motion": "La 65%, Rh 30%"}, {"frequency_cm-1": 92, "symmetry": "T", "allowed_in": "Raman and infrared", "gruneisen_parameter": 1.4, "slope_cm-1_per_GPa": 1.2, "kinetic_energy_and_motion": "La 61%, Rh 33%"}, {"frequency_cm-1": 97, "symmetry": "A", "allowed_in": "Raman", "gruneisen_parameter": 1.6, "slope_cm-1_per_GPa": 1.5, "kinetic_energy_and_motion": "Rh 95%"}, {"frequency_cm-1": 105, "symmetry": "T", "allowed_in": "Raman and infrared", "gruneisen_parameter": 0.2, "slope_cm-1_per_GPa": 0.2, "kinetic_energy_and_motion": "La 51%, Rh 48%"}, {"frequency_cm-1": 108, "symmetry": "E", "allowed_in": "Raman", "gruneisen_parameter": 1.4, "slope_cm-1_per_GPa": 1.5, "kinetic_energy_and_motion": "La 59%, Rh 35%"}, {"frequency_cm-1": 113, "symmetry": "T", "allowed_in": "Raman and infrared", "gruneisen_parameter": 2.0, "slope_cm-1_per_GPa": 2.1, "kinetic_energy_and_motion": "La 68%, Rh 32%"}, {"frequency_cm-1": 170, "symmetry": "T", "allowed_in": "Raman and infrared", "gruneisen_parameter": 1.41, "slope_cm-1_per_GPa": 2.3, "kinetic_energy_and_motion": "Rh 93%"}, {"frequency_cm-1": 186, "symmetry": "A", "allowed_in": "Raman", "gruneisen_parameter": 1.41, "slope_cm-1_per_GPa": 2.5, "kinetic_energy_and_motion": "Si 99%"}, {"frequency_cm-1": 218, "symmetry": "T", "allowed_in": "Raman and infrared", "gruneisen_parameter": 1.04, "slope_cm-1_per_GPa": 2.1, "kinetic_energy_and_motion": "Si 93%"}, {"frequency_cm-1": 378, "symmetry": "E", "allowed_in": "Raman", "gruneisen_parameter": 1.68, "slope_cm-1_per_GPa": 6.0, "kinetic_energy_and_motion": "Si 81%, Rh 19%; stretches Rh–Si"}, {"frequency_cm-1": 380, "symmetry": "T", "allowed_in": "Raman and infrared", "gruneisen_parameter": 1.59, "slope_cm-1_per_GPa": 5.7, "kinetic_energy_and_motion": "Si 84%, Rh 16%; stretches Rh–Si"}, {"frequency_cm-1": 384, "symmetry": "T", "allowed_in": "Raman and infrared", "gruneisen_parameter": 1.43, "slope_cm-1_per_GPa": 5.2, "kinetic_energy_and_motion": "Si 95%; stretches Rh–Si"}], "bulk_modulus_GPa": 106}, "ground_state": {"method": "r²SCAN", "program": "dft", "energy_above_hull_meV_per_atom": 0, "magnetic_order": "none"}, "notes_on_the_results": {"notes": ["If it's really a metal, free electrons largely hide the infrared lines.", "A separate calculation of its harmonic spectrum, by frozen waves, found no imaginary mode at its own wavevectors."]}, "run_times": {"this_property": ["r²SCAN relaxation in a fixed cell, 3 runs (12 atoms, 432 k-points): from 14 s (2 steps) to 20 s (4 steps) on 16 vCPUs (AMD EPYC), summing to 54 s.", "r²SCAN DFPT Γ-point phonons with their ground state, 3 runs (12 atoms, 432 k-points): 9.9 to 11 min each on 16 vCPUs (AMD EPYC), summing to 31 min.", "Together these used 8.6 vCPU-hours."]}}